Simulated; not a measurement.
{"formula": "EuPdAl4Si2", "space_group": "P4/mmm", "property": "relaxed structure and formation energy", "method": {"name": "r²SCAN", "program": "dft", "known_error": "On alloys and other crystals with few anions or none in our tests, it missed measured formation enthalpies by 0.05 eV per atom and volumes by 1.5% on average. Its competing phases and elements may have used any of our builds. Put on one zero, their energies agreed within 0.13 meV per atom in nine of ten, but about one magnetic run in fifty ended in another state."}, "notes": ["A learned potential took the relaxation's first steps, and DFT finished it. No distortion of lower symmetry was looked for, except any that an order of spins or orbitals brings, so the crystal may be unstable against one.", "The hull is built from a list of measured and predicted phases of these elements, in the same method. Most of those were relaxed by a learned potential and then loosely by DFT, which in a few left the potential's cell as it was.", "In our tests the cohesive energies of 22 transition metals missed by 0.4 eV per atom on average, and a compound carries its elements' errors in proportion.", "The states at the Fermi level are averaged over about 0.1 eV.", "Our list of phases has no other structure of this formula, so none was compared.", "r²SCAN puts Eu's filled 4f levels too high, which narrows the gap of a compound of divalent Eu or closes it, and its volume can be 5% too small.", "r²SCAN can choose the wrong magnetic order in a metal."], "caution": "Some of these results are doubtful; see the notes after them.", "structure": {"cell": {"a": 4.248, "c": 8.041}, "sites": [["Eu", "1a", 0, 0, 0], ["Pd", "1b", 0, 0, 0.5], ["Al", "4i", 0, 0.5, 0.328], ["Si", "2h", 0.5, 0.5, 0.1448]], "relaxed_in": "r²SCAN", "before_relaxation": {"source": "a guess, made by putting other elements into another crystal's structure, and relaxing or resizing it with learned potentials", "space_group": "P4/mmm", "cell": {"a": 4.267, "c": 7.932}, "sites": [["Eu", "1a", 0, 0, 0], ["Pd", "1b", 0, 0, 0.5], ["Al", "4i", 0, 0.5, 0.3275], ["Si", "2h", 0.5, 0.5, 0.1464]]}}, "values": {"formation_energy_eV_per_atom": -0.531, "energy_above_hull_meV_per_atom": 0, "cohesive_energy_eV_per_atom": 4.28, "band_gap_eV": 0.0, "states_at_fermi_level_per_eV_per_atom": 0.24, "unenhanced_sommerfeld_coefficient_mJ_per_K2_per_mol_of_atoms": 0.58, "density_g_per_cm3": 4.84, "volume_Å3_per_atom": 18.14, "magnetic_order": "ferromagnetic", "kind_of_order_is_decided_in_this_method": false, "net_moment_μB_per_formula_unit": 6.96, "dimensions_of_bonding": 3, "is_polar": false, "nearest_neighbours_Å": {"Si–Si": 2.33, "Pd–Al": 2.53, "Eu–Si": 3.22}, "neighbours": {"Eu": "8 Si at 3.22 Å and 8 Al at 3.39 Å", "Pd": "8 Al at 2.53 Å [cube]", "Al": "2 Pd at 2.53 Å, 2 Si at 2.58 Å, 5 Al (1 at 2.77 and 4 at 3.00 Å) and 2 Eu at 3.39 Å", "Si": "1 Si at 2.33 Å, 4 Al at 2.58 Å and 4 Eu at 3.22 Å"}, "lowest_mixture_of_other_formulas": [{"formula": "EuAl2Si2", "space_group": "P-3m1", "share_of_atoms": 0.625, "formation_energy_eV_per_atom": -0.402, "structure_is_from": "the Materials Project"}, {"formula": "Pd8Al21", "space_group": "I4_1/a", "share_of_atoms": 0.201, "formation_energy_eV_per_atom": -0.556, "structure_is_from": "the Materials Project"}, {"formula": "Pd2Al3", "space_group": "P-3m1", "share_of_atoms": 0.174, "formation_energy_eV_per_atom": -0.804, "structure_is_from": "the Materials Project"}], "energy_above_that_mixture_meV_per_atom": -28}, "notes_on_the_results": {"notes": ["The formation energy is relative to distorted bcc Eu (antiferromagnetic in r²SCAN), fcc Pd (ferromagnetic in r²SCAN, unlike the real metal; the moments lower that metal by about 10 meV per Pd atom), fcc Al and diamond Si.", "The relaxed crystal is itself among the listed phases, one built by analogy with a form of EuRhAl₄Si₂.", "The magnetic order is undecided, since the lowest states are too close to rank with confidence.", "Its electrons could fill whole bands, but these overlap the next by at least 0.77 eV."]}, "run_times": {"relaxation_and_ground_state": ["The learned potential PET-OMat, first guess at the structure, which DFT may not use (8 atoms): 12 s on 4 vCPUs (Intel Xeon).", "r²SCAN single point, 8 runs (spin-polarised): from 9 s (8 atoms, 64 k-points) to 24 s (8 atoms, 576 k-points) on 4 vCPUs (Intel Xeon), summing to 2.3 min.", "r²SCAN single point, 3 runs (spin-polarised): from 13 s (16 atoms, 128 k-points, light settings) to 36 s (32 atoms, 48 k-points, light settings) on 16 vCPUs (Intel Xeon), summing to 75 s.", "r²SCAN relaxation, 3 runs (spin-polarised): from 8 s (8 atoms, 294 k-points, 6 steps) to 33 s (16 atoms, 288 k-points, 5 steps) on 16 vCPUs (Intel Xeon), summing to 56 s.", "r²SCAN single point with band energies (8 atoms, 576 k-points, bands at 160 k-points, spin-polarised): 9 s on 16 vCPUs (AMD EPYC).", "Together these used 47 vCPU-minutes."]}}